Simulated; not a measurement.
{"formula": "HfO(SO4)", "space_group": "Pnma", "property": "refractive index and optical absorption", "method": {"name": "r²SCAN by independent particles, moved to HSE06's gap, without excitons, local fields, phonons or spin–orbit coupling", "program": "dft", "known_error": "In our tests on 54 crystals with direct gaps over 1.2 eV, it missed the refractive index measured below the gap by 3% on average, while Abbe numbers were about a quarter too high, and absorption near the edge was often only half the measured."}, "notes": ["The remaining notes are on the crystal's structure and ground state.", "The gap in r²SCAN is typically 20 to 30% too narrow, by our tests."], "structure": {"cell": {"a": 11.591, "b": 5.527, "c": 6.923}, "sites": [["Hf", "4c", 0.0606, 0.25, 0.1619], ["S", "4c", 0.3461, 0.25, 0.9737], ["O", "4a", 0, 0, 0], ["O", "4c", 0.2247, 0.25, 0.037], ["O", "4c", 0.4191, 0.25, 0.1483], ["O", "8d", 0.1323, 0.5304, 0.3617]], "relaxed_in": "r²SCAN", "starting_structure": "a guess, made by putting other elements into another crystal's structure, and relaxing or resizing it with learned potentials"}, "values": {"refractive_index_at_long_wavelengths": 1.64, "electronic_permittivity": 2.7, "refractive_index_at_589_nm": 1.66, "refractive_index_at_589_nm_by_polarisation": {"along a": 1.63, "along b": 1.7, "along c": 1.66}, "birefringence_at_long_wavelengths": 0.062, "birefringence_at_589_nm": 0.068, "abbe_number": 50, "onset_of_direct_absorption_at_1_per_μm_eV": 5.97, "onset_above_band_gap_eV": 0.04, "onset_of_direct_absorption_at_10_per_μm_eV": 6.02, "direct_absorption_at_589_nm_per_μm": 0, "efficiency_of_an_ideal_solar_cell_0.5_μm_thick_by_direct_absorption_percent": 0.0}, "ground_state": {"method": "r²SCAN", "program": "dft", "energy_above_hull_meV_per_atom": 8, "magnetic_order": "none"}, "notes_on_the_results": {"notes": ["Every transition is moved up by 1.11 eV, which makes the least direct gap 5.93 eV, as in HSE06. That is also its band gap.", "The transition across r²SCAN's least direct gap, at Γ, is forbidden or nearly so: its Kane energy 2|p|²/m is under 0.01 eV. The first transition at that point whose mean Kane energy is 1 eV or more lies 0.05 eV higher. But absorption is strong just above that gap, so the transition across the least direct gap doesn't describe the edge.", "Some polarisation reaches 1 per μm at 5.96 eV, and at 6.54 eV all of them do, a spread of 0.58 eV. By axis, it is first reached at 6.46 eV along a, 5.96 eV along b and 6.54 eV along c.", "Up to 13 eV, the mean ε₂, smoothed, has peaks of 0.66 at 6.1 eV, 3.5 at 7.6 eV, 2.2 at 9.0 eV and 2.9 at 11.6 eV.", "The onsets share the error of HSE06's gap. In our tests on crystals other than halides to which it gave 4 to 6 eV, HSE06 missed 14 measured band gaps by 0.4 eV on average, nearly always too narrow, and 28 edges of absorption by as much, either way."]}, "run_times": {"this_property": ["HSE06 single point with band energies (28 atoms, 18 k-points, bands at 5 k-points): 45 s on 16 vCPUs (AMD EPYC).", "r²SCAN single point with independent-particle optics, 2 runs (28 atoms, 40 k-points): 39 s (1 k-point for the optics, 76 empty bands) and 15 min (111 empty bands) on 4 vCPUs (AMD EPYC).", "Together these used 75 vCPU-minutes."]}}